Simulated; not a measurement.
{"formula": "Ba2PtAgN", "space_group": "P4/mmm", "property": "electric field gradients and quadrupole couplings", "method": {"name": "r²SCAN+rVV10", "program": "dft", "known_error": "In our tests on 74 crystals, 83 quadrupole couplings of various elements lay typically 10% from the measured ones, and within 25% four times in five, though small ones can be far off."}, "notes": ["The gradients are for atoms at rest. Vzz is the tensor's principal value of largest size. A coupling is the size of eQVzz/h, for the isotope's tabulated quadrupole moment Q (Stone, IAEA, INDC(NDS)-0833, 2021).", "Spin–orbit coupling is left out, which can move the gradients at and beside Pt. In our tests it moved some heavy elements' by next to nothing, and Bi's in Bi₂Se₃ by over half."], "caution": "Some of these results are doubtful; see the notes after them.", "values": {"sites": {"Ba": {"Vzz_1e21_V_per_m2": -20.8, "asymmetry": 0.17, "isotope": "137Ba", "quadrupole_coupling_size_MHz": 119, "highest_NQR_line_MHz": 59.7}, "Pt": {"Vzz_1e21_V_per_m2": null}, "Ag": {"Vzz_1e21_V_per_m2": -4.73, "asymmetry": 0.0}, "N": {"Vzz_1e21_V_per_m2": -0.51, "asymmetry": 0.0, "Vzz_axis": "along c (towards a neighbouring Pt)", "isotope": "14N", "quadrupole_coupling_size_MHz": 0.25, "highest_NQR_line_MHz": 0.187}}}, "structure": {"cell": {"a": 5.75, "c": 3.829}, "sites": [["Ba", "2e", 0, 0.5, 0.5], ["Pt", "1a", 0, 0, 0], ["Ag", "1c", 0.5, 0.5, 0], ["N", "1b", 0, 0, 0.5]], "relaxed_in": "r²SCAN+rVV10", "starting_structure": "a calculated one from the Alexandria database"}, "ground_state": {"method": "r²SCAN+rVV10", "program": "dft", "energy_above_hull_meV_per_atom": 71, "magnetic_order": "none"}, "notes_on_the_results": {"notes": ["In 10²¹ V/m², Vzz comes out as −40.6 (asymmetry 0.00) at Pt. That isn't given as a value, since it's what is left of large parts that cancel, on which our codes have disagreed.", "By Löwdin's projections, N's p orbital along the axis of Vzz holds 1.40 electrons, and the two across it 1.38 each on average. These counts move charge from anions to cations, so they compare only between sites with like neighbours, and to about 0.03 electron. In our tests an imbalance of under 0.2 electron followed the gradient poorly.", "At Ba and Ag, a coarser mesh of k-points may change the gradient by up to a quarter, or by 0.04 × 10²¹ V/m² where it is small."]}, "run_times": {"this_property": ["r²SCAN+rVV10 single point with electric field gradients (5 atoms, 2,940 k-points): 13 s on 16 vCPUs (Intel Xeon).", "r²SCAN+rVV10 single point with electric field gradients (5 atoms, 1,408 k-points): 32 s on 4 vCPUs (Intel Xeon).", "r²SCAN+rVV10 single point (5 atoms, 648 k-points): 36 s on 4 vCPUs (Intel Xeon).", "Together these used 8.0 vCPU-minutes."]}}